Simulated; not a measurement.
{"formula": "FeCoAl2", "space_group": "Pmma", "property": "altermagnetism and spin splitting", "method": {"name": "r²SCAN", "program": "dft", "known_error": "Its classing of a given order agreed with a second analysis for all 137 antiferromagnets in our tests, so it is as sure as the calculated order and structure."}, "notes": ["The remaining notes are on the crystal's structure and ground state.", "r²SCAN puts the magnetic metals Cr, Fe and Co too low in energy beside many of their compounds, so one that has been made can seem unstable, most of all where that element is among its competing phases.", "r²SCAN can give a metal moments that are too large, or that the real one lacks, and can choose the wrong order."], "values": {"is_altermagnet": false, "largest_spin_moment_within_a_sphere_μB": 1.92}, "structure": {"cell": {"a": 4.081, "b": 2.83, "c": 8.173}, "sites": [["Fe", "2e", 0.25, 0, 0.1267], ["Co", "2e", 0.25, 0, 0.6235], ["Al", "2f", 0.25, 0.5, 0.3801], ["Al", "2f", 0.25, 0.5, 0.8696]], "relaxed_in": "r²SCAN", "starting_structure": "a calculated one from the Alexandria database"}, "ground_state": {"method": "r²SCAN", "program": "dft", "energy_above_hull_meV_per_atom": 41, "magnetic_order": "antiferromagnetic"}, "notes_on_the_results": {"notes": ["In the calculated order, spins are parallel out to 2.83 Å, and opposed in all of the Co–Co pairs at 2.87 Å and in all of the Co–Fe pairs at 2.89 Å. The real crystal's pattern can be another.", "It isn't an altermagnet, since an inversion takes one spin's atoms to the other's, which makes the two spins' bands the same at every k-point. None of the orders that were searched is one.", "The remaining notes are on the crystal's structure and ground state.", "Another structure of this formula, one built by analogy with a form of CoNiAl₂, in space group P4/mmm, lies 26 meV per atom below the crystal."]}}